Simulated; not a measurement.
{"formula": "Y2Si2O7", "space_group": "C2/m", "property": "core-level shift in X-ray photoemission", "of": {"line": "Si 2p", "reference": "silicon, in space group 227"}, "method": {"name": "r²SCAN without spin–orbit coupling, with a core electron taken out of one atom in a supercell of 55 atoms, and the valence electrons relaxed (ΔSCF). Our own script subtracts the reference crystal's result", "program": "VASP 6.6.1, with our DFT code and pydefect 0.10.1 for a charged supercell's images", "known_error": "In our tests on 16 lines of oxides with a gap, 11 shifts were 0.4 to 1.5 eV above the measured ones, by 1.1 on average, and the others, which were Ti's and those of the narrow-gap Bi₂O₂Se, were up to 0.8 below them."}, "notes": ["The hole leaves the supercell charged. The screening part includes a correction of +0.76 eV for its periodic images, with the electrons' permittivity of 2.9 to 3.1 that our DFT code gives in r²SCAN.", "Where Si is bonded to oxygen or fluorine, as here, its line is less sure than usual. In our tests on oxides, a second code's shifts differed from VASP's by 0.3 to 0.5 eV.", "Counted from the valence band's top, as the known error's measurements of such crystals are too, a shift tells as much of that top as of the atom's charge. Counted from the Fermi level, as most spectra are, the line would lie higher by up to that top's real distance from the conduction band. The top is r²SCAN's, whose error differs between kinds of state, so a small shift between two crystals with unlike tops may be the functional's.", "The reference is counted from its valence band's top, so the shift is higher than it would be from its Fermi level, by up to its gap. The reference's hole is corrected for its periodic images, and that is subtracted with it.", "A positive shift is a higher binding energy than the reference's. The initial-state part is from the level's depth in the ground state, and the screening part is positive where the hole is screened less well than in the reference. Satellites, vibrations and surfaces are left out.", "The level's depth is from the crystal's own cell, and the screening part from two runs of the supercell with the same settings, with the hole and without. There the hole's atom is a species of its own, and the others may have softer PAW files.", "The reference was calculated at its measured structure.", "The remaining notes are on the crystal's structure and ground state.", "The gap in r²SCAN is typically 20 to 30% too narrow, by our tests."], "values": {"binding_energy_from_the_valence_band_top_eV": 99.34, "binding_energy_shift_eV": 0.55, "initial_state_part_eV": -1.7, "screening_part_eV": 2.25, "counted_from": "the valence band's top", "reference_counted_from": "the valence band's top"}, "structure": {"cell": {"a": 6.884, "b": 8.992, "c": 4.732, "beta": 101.8}, "sites": [["Y", "4g", 0, 0.3065, 0], ["Si", "4i", 0.2179, 0, 0.4128], ["O", "2c", 0, 0, 0.5], ["O", "4i", 0.3798, 0, 0.7144], ["O", "8j", 0.2357, 0.1489, 0.2224]], "relaxed_in": "r²SCAN", "starting_structure": "a measured one from the Crystallography Open Database"}, "ground_state": {"method": "r²SCAN", "program": "our DFT code", "energy_above_hull_meV_per_atom": 0, "magnetic_order": "none"}, "run_times": {"this_property": ["Our DFT code, r²SCAN DFPT permittivity and Born charges with their ground state (11 atoms, 75 k-points, 75-point k-mesh for the density and further k-points of its own for the field's response): 7 s on 16 vCPUs (AMD EPYC).", "Our DFT code, r²SCAN DFPT permittivity and Born charges with their ground state (2 atoms, 9×9×9 k-mesh, 9×9×9 k-mesh for the density and further k-points of its own for the field's response): 3 s on 4 vCPUs (AMD EPYC).", "pydefect, image-charge correction, 2 runs: 2 s each on 4 vCPUs (AMD EPYC).", "Its runs, timed or not, include those on its reference."]}}